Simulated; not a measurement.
{"formula": "La2RuAg", "space_group": "Fm-3m", "property": "plasma frequency and Fermi velocity", "method": {"name": "r²SCAN", "program": "The DFT code and BoltzTraP2 26.3.1", "known_error": "In our tests on 28 metals, its plasma frequencies missed the measured ones by 13% in the median and were mostly too high, most of all in the magnets Fe and FeSn, at 1.7 and 2.6 times the measured."}, "notes": ["BoltzTraP2 interpolated the bands from 84 irreducible k-points. The sums over the Fermi surface are at 300 K, without spin–orbit coupling. The plasma frequency is Drude's, unscreened. All electrons are taken to have one mean free path λ, which isn't calculated. Correlations that make electrons heavier are left out."], "structure": {"cell": {"a": 7.334}, "sites": [["La", "8c", 0.25, 0.25, 0.25], ["Ru", "4a", 0, 0, 0], ["Ag", "4b", 0.5, 0.5, 0.5]], "relaxed_in": "r²SCAN", "starting_structure": "a calculated one from the Alexandria database"}, "values": {"plasma_frequency_eV": 4.55, "rms_fermi_velocity_1e5_m_per_s": 5.41, "resistivity_times_mean_free_path_1e-16_ohm_m2": 13.2}, "ground_state": {"method": "r²SCAN", "program": "dft", "energy_above_hull_meV_per_atom": 98, "magnetic_order": "none"}, "notes_on_the_results": {"notes": ["On their own k-mesh, these sums have 0.67 states per eV and atom at the Fermi level."]}, "run_times": {"this_property": ["r²SCAN single point with band energies, 3 runs (4 atoms, 432 k-points): from 7 s (bands at 84 k-points) to 20 s (bands at 320 k-points) on 4 vCPUs (Intel Xeon), summing to 37 s.", "BoltzTraP2, band interpolation and Boltzmann transport, 2 runs (4 atoms, 3 bands): 3 s (35 irreducible k-points) and 4 s (84 irreducible k-points) on 4 vCPUs (AMD EPYC).", "Together these used 2.9 vCPU-minutes."]}}